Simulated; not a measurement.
{"formula": "TlGeAsO6", "space_group": "P312", "property": "band gap", "method": {"name": "HSE06, without phonons or spin–orbit coupling, but for the values that name the coupling", "program": "dft", "known_error": "In our tests on 31 oxides and halides of Zn, Cd, Ga, In, Ge, Sn or Sb, HSE06's gap was nearly always narrower than the measured one, by 0.55 eV on average."}, "notes": ["HSE06's band edges were sought on its k-mesh, at points where the ground state's bands lie at or near their edges, and where its own levels pointed to a narrower gap. So a place that symmetry doesn't fix is usually taken from those bands, and is only rough.", "The change that spin–orbit coupling makes to the gap is from HSE06 made self-consistent with it.", "Coordinates of k are in the reciprocal axes of the conventional cell."], "values": {"band_gap_eV": 2.31, "gap_type": "indirect", "valence_top_at": "near k = (0.33, 0.33, 0.12)", "conduction_bottom_at": "Γ", "least_direct_gap_eV": 2.69, "least_direct_gap_at": "Γ", "band_gap_with_spin_orbit_eV": 2.31, "least_direct_gap_with_spin_orbit_eV": 2.71}, "structure": {"cell": {"a": 4.918, "c": 4.746}, "sites": [["Tl", "1a", 0, 0, 0], ["Ge", "1d", "1/3", "2/3", 0.5], ["As", "1f", "2/3", "1/3", 0.5], ["O", "6l", 0.3766, 0.0075, 0.2845]], "relaxed_in": "r²SCAN", "starting_structure": "a calculated one from the Alexandria database"}, "ground_state": {"method": "r²SCAN", "program": "dft", "energy_above_hull_meV_per_atom": 0, "band_gap_eV": 1.34, "band_gap_with_spin_orbit_eV": 1.35, "magnetic_order": "none"}, "run_times": {"this_property": ["HSE06 single point with band energies, 2 runs (9 atoms): 22 s (4×4×4 k-mesh, bands at 2 k-points) and 24 s (150 k-points, bands at 5 k-points) on 16 vCPUs.", "HSE06+SOC single point with band energies (9 atoms, 4×4×4 k-mesh, bands at 2 k-points): 1.9 min on 16 vCPUs (AMD EPYC).", "Together these used 42 vCPU-minutes."]}}